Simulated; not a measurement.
{"material": "amorphous SiO₂/largely crystalline HfO₂ with an oxide layer of 50% La and 50% Mg", "family": "dipole layers between amorphous silica and largely crystalline hafnia", "design": {"dopant": "La", "codopant": "Mg", "share": 50}, "added_cations_1e14_per_cm2": {"La": 3.63, "Mg": 3.63}, "method": "Learned potentials made this structure. NEP89 quenched the two films, and PET-MAD relaxed them, and then, with every mass set to 25 u, melted the middle of the stack at 5000 K, held it at 3200 K for 4.5 ps, cooled it to 1400 K in 9 ps and then to 100 K, and relaxed it. r²SCAN at 500 eV (PAW, Γ point, dipole correction) then relaxed it for up to 12 steps, towards 0.12 eV/Å. Atoms tagged 0 stayed where the potentials put them, and those tagged 2 moved as one body. The undoped stacks' and crystalline oxides' values were calculated beforehand in the DFT code, with the same PAW files. A threshold shift is the vacuum step of a blank, which is the same stack with a layer of HfO₂, less this stack's.", "check_against_measurements": "This method missed its check: for six elements, differences between mean shifts were 0.32 V off, where 0.25 was allowed and predicting no change gives 0.44. That supports a large change's direction, and not its size. The other quantities are unchecked.", "limits": "There is no silicon channel, gate metal or fixed charge, and the layer was put at the interface by hand. The potentials have no explicit long-range electrostatics. PET-MAD's energies favour large dipoles more than r²SCAN's do, so it probably exaggerates differences between layers. The slab's free faces can set its gap. The melt's height is fixed by an assumed volume for each oxide, which the added thickness mostly repeats.", "note": "This is one small glass. Its step scatters from glass to glass by 0.6 to 1.2 V, depending on the layer, so only the mean of many is a prediction. A state's shares are as the DFT code divides it among the atoms, and another division would give other shares.", "zero_of_the_shifts": "The blank only adds HfO₂ to HfO₂, which should shift nothing, yet its vacuum step lies 0.26 ± 0.05 V from that of the stack with no layer, for an unknown cause. So the zero of these shifts is unsure by about that much, and those from the blank were mostly more negative than the measured ones.", "threshold_shift_of_all_cells_V": {"mean": -0.512, "standard_error": 0.077, "cells": 128, "mean_from_the_stack_with_no_layer": -0.247}, "r2SCAN": {"vacuum_step_hafnia_less_silica_eV": -2.442, "slab_gap_eV": 3.224, "highest_filled_state_shares": {"O": 0.94, "Si": 0.05, "Hf": 0.0, "La": 0.0, "Mg": 0.01}, "lowest_empty_state_shares": {"O": 0.39, "Si": 0.0, "Hf": 0.61, "La": 0.0, "Mg": 0.0}, "threshold_shift_V": 0.74, "largest_force_left_eV_per_angstrom": 0.236, "dopants": {"La": {"effective_coordination_number": 4.61, "oxygen_bond_angstrom": 2.385, "share_of_its_oxygens_on_Si": 0.58, "share_of_its_oxygens_on_Hf": 0.47}, "Mg": {"effective_coordination_number": 4.23, "oxygen_bond_angstrom": 2.019, "share_of_its_oxygens_on_Si": 0.56, "share_of_its_oxygens_on_Hf": 0.56}}, "Si_O_Si_bridges": 40, "oxygens_on_one_Si": 17, "O_O_bonds": 0}, "structure_from_the_learned_potentials": {"cell_angstrom": [10.5, 10.5, 29.0], "elements": "O O O O O Si Si Si Si O Si Si O O O O O O O O Si Si O O Si Si O O O O Si O O Si Si O O Si O O Si Si Si Si O Si O O O O O O Si Si O O O Si O O O O O Si O O O O O Si O O Hf O Hf Hf Hf Hf O O O O O O O O O O O Hf O O O O O O O O O O O O O O Hf Hf Hf O O O O O Hf Hf Hf O O O O O Hf Hf Hf Hf Hf Hf O Hf O Hf Hf O O O O O Hf Hf O O Hf O O O La La O Mg O O O O La O Mg Mg Mg O O O O La", "tags": "011010011110010011100101011000111100001111111011100001110000000000111001221111211121211221222121121212211212212121211212122122221122111121222112111111111111111111", "positions_angstrom": [[1.5, 6.109, 8.766], [8.279, 1.445, 12.289], [3.961, 9.513, 11.032], [9.453, 1.032, 5.439], [1.275, 3.874, 15.184], [4.208, 8.184, 6.444], [9.647, 2.476, 6.234], [7.973, 10.376, 12.665], [0.786, 5.413, 15.259], [6.196, 0.317, 10.734], [6.875, 4.061, 9.604], [3.072, 6.487, 8.633], [7.533, 4.379, 8.135], [8.504, 6.645, 12.516], [8.498, 3.562, 5.82], [2.8, 2.696, 7.758], [2.003, 1.379, 9.97], [1.659, 0.007, 12.076], [6.465, 9.962, 13.03], [9.347, 2.106, 7.797], [7.524, 4.675, 6.549], [9.413, 7.809, 11.742], [7.769, 8.031, 7.878], [4.954, 1.857, 18.507], [6.704, 9.218, 7.908], [0.367, 7.301, 9.095], [5.805, 2.828, 9.681], [3.265, 4.152, 5.674], [8.193, 6.123, 6.164], [9.105, 8.671, 5.638], [2.4, 1.446, 11.641], [7.797, 5.356, 14.69], [9.43, 0.515, 9.864], [8.932, 5.422, 13.494], [9.963, 10.041, 5.95], [0.976, 9.902, 5.431], [5.645, 8.907, 6.723], [2.952, 1.328, 8.623], [4.679, 5.718, 12.437], [1.719, 2.527, 12.571], [5.165, 6.337, 11.02], [5.513, 9.277, 10.737], [7.902, 3.017, 12.195], [5.789, 3.269, 18.375], [9.756, 7.075, 10.304], [2.338, 2.895, 6.202], [6.536, 3.393, 12.96], [3.743, 6.618, 10.162], [5.807, 7.788, 11.459], [3.351, 7.867, 7.797], [0.69, 3.065, 6.069], [9.98, 10.101, 7.573], [4.397, 5.188, 6.312], [5.154, 1.451, 10.243], [5.853, 8.871, 9.218], [6.916, 8.452, 17.935], [5.934, 4.643, 6.109], [2.359, 10.478, 6.046], [3.961, 5.355, 7.88], [3.424, 9.337, 5.624], [2.252, 0.192, 7.678], [2.692, 1.472, 5.451], [4.458, 0.77, 8.886], [8.807, 7.499, 6.771], [10.143, 7.243, 7.634], [4.354, 6.725, 5.697], [1.231, 8.521, 9.706], [6.14, 5.417, 10.131], [8.0, 3.609, 10.678], [9.003, 0.622, 8.354], [7.481, 0.161, 7.924], [0.229, 8.256, 12.58], [4.082, 4.978, 23.14], [5.232, 3.228, 23.565], [8.26, 4.334, 16.458], [5.9, 10.272, 17.916], [8.237, 8.421, 19.487], [0.842, 10.224, 16.886], [10.482, 3.237, 23.569], [1.771, 10.267, 19.949], [7.335, 5.706, 17.716], [2.247, 1.126, 17.615], [2.79, 3.235, 23.516], [8.849, 10.205, 14.056], [5.552, 4.979, 21.751], [10.08, 1.239, 17.953], [6.856, 6.756, 19.968], [5.551, 8.48, 21.749], [10.478, 10.236, 23.564], [8.608, 0.651, 16.013], [8.036, 10.235, 23.514], [8.078, 8.484, 21.557], [5.553, 1.482, 21.746], [5.112, 6.323, 15.936], [2.787, 10.232, 23.512], [6.948, 10.238, 19.861], [9.519, 9.891, 19.687], [2.831, 1.487, 21.556], [9.502, 9.507, 16.735], [2.829, 8.486, 21.552], [4.02, 1.762, 11.408], [5.229, 10.231, 23.561], [5.227, 6.729, 23.564], [6.635, 10.386, 15.931], [5.628, 6.825, 17.799], [1.417, 10.237, 22.038], [3.095, 1.261, 19.393], [8.08, 4.983, 21.559], [10.478, 6.733, 23.565], [3.988, 8.292, 14.057], [8.035, 6.737, 23.515], [7.532, 1.078, 17.825], [6.671, 3.231, 22.039], [8.674, 1.097, 19.416], [1.42, 3.237, 22.041], [1.733, 8.398, 17.695], [2.195, 3.166, 19.732], [8.082, 1.486, 21.558], [4.234, 9.998, 19.198], [8.039, 3.234, 23.516], [3.017, 5.143, 19.431], [4.08, 8.48, 23.137], [9.33, 8.484, 23.142], [8.208, 5.208, 19.468], [6.666, 6.731, 22.04], [9.333, 4.983, 23.143], [2.786, 6.736, 23.508], [4.085, 1.481, 23.14], [1.692, 6.771, 19.954], [3.076, 8.01, 15.757], [6.668, 10.232, 22.039], [0.301, 8.486, 21.752], [9.186, 3.867, 18.359], [6.446, 3.418, 16.881], [2.064, 6.371, 15.342], [6.846, 3.387, 19.688], [9.334, 1.486, 23.144], [2.805, 8.537, 19.441], [0.303, 1.49, 21.753], [2.831, 4.981, 21.554], [1.416, 6.735, 22.036], [4.095, 6.969, 19.09], [1.684, 9.307, 15.229], [0.301, 4.985, 21.75], [2.585, 8.159, 12.02], [5.172, 4.569, 14.248], [8.513, 9.175, 11.653], [0.665, 10.32, 10.124], [9.445, 6.802, 19.223], [4.784, 4.561, 18.548], [4.65, 8.711, 16.9], [10.176, 5.53, 16.48], [0.834, 3.105, 17.396], [10.438, 5.782, 13.93], [0.398, 9.93, 13.804], [0.575, 6.646, 18.098], [0.383, 2.612, 13.994], [8.944, 2.686, 15.655], [0.312, 0.963, 15.287], [1.87, 5.161, 17.905], [9.136, 3.862, 12.949], [6.225, 8.506, 14.648]]}, "structure_after_r2SCAN": {"cell_angstrom": [10.5, 10.5, 29.0], "elements": "O O O O O Si Si Si Si O Si Si O O O O O O O O Si Si O O Si Si O O O O Si O O Si Si O O Si O O Si Si Si Si O Si O O O O O O Si Si O O O Si O O O O O Si O O O O O Si O O Hf O Hf Hf Hf Hf O O O O O O O O O O O Hf O O O O O O O O O O O O O O Hf Hf Hf O O O O O Hf Hf Hf O O O O O Hf Hf Hf Hf Hf Hf O Hf O Hf Hf O O O O O Hf Hf O O Hf O O O La La O Mg O O O O La O Mg Mg Mg O O O O La", "tags": "011010011110010011100101011000111100001111111011100001110000000000111001221111211121211221222121121212211212212121211212122122221122111121222112111111111111111111", "positions_angstrom": [[1.5, 6.109, 8.766], [8.534, 1.339, 12.303], [4.266, 9.702, 11.243], [9.453, 1.032, 5.439], [1.628, 3.446, 14.84], [4.208, 8.184, 6.444], [9.647, 2.476, 6.234], [8.379, 10.219, 12.308], [1.174, 5.001, 14.875], [6.314, 0.639, 10.669], [6.813, 4.032, 9.538], [3.072, 6.487, 8.633], [7.533, 4.379, 8.135], [8.712, 6.675, 12.547], [8.498, 3.562, 5.82], [2.8, 2.696, 7.758], [1.978, 1.314, 9.928], [1.754, -0.08, 12.012], [6.858, 9.622, 12.369], [9.347, 2.106, 7.797], [7.524, 4.675, 6.549], [9.765, 7.629, 11.652], [7.769, 8.031, 7.878], [5.329, 1.389, 18.098], [6.704, 9.218, 7.908], [0.388, 7.254, 9.063], [5.555, 3.007, 9.53], [3.265, 4.152, 5.674], [8.193, 6.123, 6.164], [9.105, 8.671, 5.638], [2.401, 1.399, 11.555], [8.178, 5.259, 14.588], [9.418, 0.58, 9.868], [9.179, 5.292, 13.311], [9.963, 10.041, 5.95], [0.976, 9.902, 5.431], [5.645, 8.907, 6.723], [2.952, 1.328, 8.623], [4.726, 5.54, 12.329], [1.626, 2.472, 12.389], [5.217, 6.28, 10.966], [5.834, 9.459, 10.936], [7.911, 2.845, 12.085], [6.222, 2.758, 17.985], [9.896, 6.778, 10.279], [2.338, 2.895, 6.202], [6.572, 3.13, 12.938], [3.791, 6.6, 10.133], [5.782, 7.697, 11.501], [3.351, 7.867, 7.797], [0.69, 3.065, 6.069], [9.98, 10.101, 7.573], [4.397, 5.188, 6.312], [5.133, 1.567, 10.174], [6.06, 8.982, 9.382], [7.267, 7.923, 17.569], [5.934, 4.643, 6.109], [2.359, 10.478, 6.046], [3.961, 5.355, 7.88], [3.424, 9.337, 5.624], [2.252, 0.192, 7.678], [2.692, 1.472, 5.451], [4.458, 0.77, 8.886], [8.807, 7.499, 6.771], [10.143, 7.243, 7.634], [4.354, 6.725, 5.697], [1.183, 8.506, 9.678], [6.276, 5.453, 10.113], [7.86, 3.328, 10.545], [9.003, 0.622, 8.354], [7.481, 0.161, 7.924], [0.58, 7.945, 12.517], [4.57, 4.465, 22.721], [5.72, 2.714, 23.146], [8.609, 3.904, 16.057], [6.264, 9.738, 17.598], [8.697, 7.929, 19.044], [1.17, 9.722, 16.62], [10.97, 2.724, 23.15], [2.221, 9.719, 19.521], [7.708, 5.201, 17.36], [2.62, 0.624, 17.239], [3.278, 2.722, 23.096], [9.052, 9.837, 13.758], [6.041, 4.466, 21.332], [10.419, 0.798, 17.58], [7.333, 6.262, 19.574], [6.04, 7.967, 21.329], [10.967, 9.723, 23.144], [8.92, 0.181, 15.698], [8.525, 9.722, 23.095], [8.567, 7.971, 21.138], [6.041, 0.969, 21.327], [5.319, 5.975, 15.633], [3.275, 9.719, 23.092], [7.404, 9.717, 19.465], [9.948, 9.418, 19.271], [3.319, 0.974, 21.137], [9.801, 9.029, 16.418], [3.318, 7.973, 21.132], [3.989, 1.86, 11.355], [5.717, 9.718, 23.142], [5.715, 6.216, 23.144], [6.923, 9.739, 15.586], [5.995, 6.294, 17.523], [1.906, 9.724, 21.619], [3.497, 0.772, 19.005], [8.568, 4.47, 21.14], [10.966, 6.22, 23.146], [4.45, 8.143, 13.975], [8.523, 6.224, 23.095], [7.857, 0.581, 17.444], [7.159, 2.718, 21.62], [9.042, 0.612, 19.022], [1.909, 2.724, 21.621], [2.088, 7.869, 17.343], [2.56, 2.681, 19.352], [8.57, 0.973, 21.139], [4.725, 9.619, 19.05], [8.527, 2.721, 23.097], [3.457, 4.629, 19.042], [4.568, 7.967, 22.718], [9.818, 7.971, 22.723], [8.662, 4.72, 19.065], [7.155, 6.218, 21.62], [9.821, 4.47, 22.724], [3.274, 6.223, 23.088], [4.573, 0.968, 22.72], [2.155, 6.261, 19.534], [3.452, 7.53, 15.531], [7.156, 9.719, 21.62], [0.79, 7.973, 21.333], [9.607, 3.406, 17.925], [6.872, 2.914, 16.505], [2.522, 5.895, 14.828], [7.293, 2.837, 19.288], [9.822, 0.973, 22.724], [3.38, 8.043, 18.965], [0.791, 0.976, 21.333], [3.319, 4.468, 21.135], [1.904, 6.222, 21.617], [4.618, 6.386, 18.98], [2.035, 8.844, 14.95], [0.789, 4.472, 21.331], [2.935, 8.191, 11.968], [4.848, 4.133, 13.984], [9.099, 9.096, 11.341], [0.621, 10.281, 10.061], [9.89, 6.302, 18.824], [5.238, 4.069, 18.158], [4.74, 8.151, 17.044], [10.632, 5.113, 16.146], [1.239, 2.648, 17.016], [10.763, 5.414, 13.599], [0.686, 9.599, 13.626], [1.037, 6.132, 17.749], [0.363, 2.248, 13.808], [9.287, 2.258, 15.187], [0.585, 0.494, 15.056], [2.411, 4.697, 17.443], [9.134, 3.799, 12.661], [6.686, 7.915, 14.094]]}, "run_times": ["melt and quench of 2 cells with the learned potential PET-MAD, 64 runs (162 atoms): 2,331 to 4,431 s each on 4 vCPUs (AMD EPYC, Intel Xeon).", "r²SCAN relaxation, 128 runs (162 atoms): 132 to 919 s each on 16 vCPUs (AMD EPYC, Intel Xeon).", "HSE06 single point, 4 runs (162 atoms): 407 to 680 s each on 16 vCPUs (AMD EPYC, Intel Xeon)."]}